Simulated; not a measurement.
{"formula": "Na3CrNp2S6", "space_group": "C2/m", "property": "electric field gradients and quadrupole couplings", "method": {"name": "r²SCAN", "program": "dft", "known_error": "In our tests on 74 crystals, none a known magnet or with a U, 83 quadrupole couplings lay typically 10% from the measured ones, but small ones can be far off, and in four salts with nearly degenerate d orbitals Fe's Mössbauer splittings were mostly 1.6 to 3 times too large."}, "notes": ["The gradients are for atoms at rest. Vzz is the tensor's principal value of largest size. A coupling is the size of eQVzz/h, for the isotope's tabulated quadrupole moment Q (Stone, IAEA, INDC(NDS)-0833, 2021). A site's number counts its element's sites in the structure's order.", "Spin–orbit coupling is left out, which can move the gradients at and beside Np. In our tests it moved some heavy elements' by next to nothing, and Bi's in Bi₂Se₃ by over half.", "The gradients are those of the magnetic state, whose order, uneven filling of the orbitals or slight distortion can give a site a gradient or an asymmetry that the structure's symmetry forbids. Where it makes a site's atoms differ, the largest is given. An NQR line leaves out the hyperfine field of that order, which would split it.", "The remaining notes are on the crystal's structure and ground state.", "A partly filled 5f shell has several states in r²SCAN, and a calculation can end in one that is up to 0.1 eV per atom above the lowest, with another gap and another ranking of the magnetic orders.", "The ground state's moments on neptunium are the spins alone, without the orbital moments that spin–orbit coupling brings. The real moments on neptunium, and their order, may be quite different, or they may vanish.", "r²SCAN puts the filled 5f levels of neptunium too high and the empty ones too low, so the real gap may be much wider than r²SCAN's.", "The ground state's two gaps alone don't show whether spin–orbit coupling has inverted the bands.", "With spin–orbit coupling a gap in r²SCAN is usually too narrow, unless the bands are inverted, so it needn't be nearer the real one than the gap without.", "r²SCAN can choose the wrong magnetic order, or give one to a crystal that really has none."], "caution": "The crystal's structure or ground state is in some doubt; see the notes after the results.", "values": {"sites": {"Na1": {"Vzz_1e21_V_per_m2": 0.96, "asymmetry": 0.67, "Vzz_axis": "towards a neighbouring S", "isotope": "23Na", "quadrupole_coupling_size_MHz": 2.4, "highest_NQR_line_MHz": 1.29}, "Na2": {"Vzz_1e21_V_per_m2": -0.48, "asymmetry": 0.23, "Vzz_axis": "at 66° to its shortest bond (to S)", "isotope": "23Na", "quadrupole_coupling_size_MHz": 1.2, "highest_NQR_line_MHz": 0.604}, "Cr": {"Vzz_1e21_V_per_m2": 0.42, "asymmetry": 0.69, "isotope": "53Cr", "quadrupole_coupling_size_MHz": 1.52, "highest_NQR_line_MHz": 0.818}, "Np": {"Vzz_1e21_V_per_m2": null}, "S1": {"Vzz_1e21_V_per_m2": 5.79, "asymmetry": 0.14, "isotope": "33S", "quadrupole_coupling_size_MHz": 9.71, "highest_NQR_line_MHz": 4.87}, "S2": {"Vzz_1e21_V_per_m2": 5.89, "asymmetry": 0.13, "isotope": "33S", "quadrupole_coupling_size_MHz": 9.88, "highest_NQR_line_MHz": 4.96}}}, "structure": {"cell": {"a": 6.865, "b": 11.73, "c": 6.982, "beta": 108.8}, "sites": [["Na", "2a", 0, 0, 0], ["Na", "4g", 0, 0.3368, 0], ["Cr", "2d", 0, 0.5, 0.5], ["Np", "4h", 0, 0.1701, 0.5], ["S", "4i", 0.2704, 0, 0.716], ["S", "8j", 0.2297, 0.3472, 0.7249]], "relaxed_in": "r²SCAN", "starting_structure": "a calculated one from the Alexandria database"}, "ground_state": {"method": "r²SCAN", "program": "dft", "energy_above_hull_meV_per_atom": 55, "magnetic_order": "ferromagnetic", "kind_of_order_is_decided_in_this_method": false}, "notes_on_the_results": {"notes": ["In 10²¹ V/m², Vzz comes out as +17.3 (asymmetry 0.57) at Np. That isn't given as a value, since the f shell may be partly filled, and this calculation can't be relied on for which of its orbitals are filled.", "The remaining notes are on the crystal's structure and ground state.", "The magnetic order is undecided, since an order that lay near or below parallel spins in rougher runs has no final run on this structure."]}, "run_times": {"this_property": ["r²SCAN single point with electric field gradients (24 atoms, 90 k-points, spin-polarised): 5.9 min on 16 vCPUs (Intel Xeon)."]}}